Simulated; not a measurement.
{"series": "Cu(iPr-amd)* → Cu(CH3CH(CH3)NC(CH3)NC(CH3)CH3)* + H* (iPr-amd is N,N'-diisopropylacetamidinate, C8H17N2), on the clean faces of conductors", "what_changes": "the face", "about": "These values are gathered from the members' own records, and the series may have further members that aren't given here. A pair of members is compared in the methods that have both. The methods disagree on it if two put it in opposite orders, each by more than any stated margin, and it's otherwise too close to tell if one is within that margin. Signs are counted likewise. A percentage is null where the mean size is within the margin. Agreement between methods doesn't show that they're right.", "quantities": [{"quantity": "the reaction's energy, in eV", "methods_and_checks": ["Plane-wave PAW DFT. rev-vdW-DF2 made the structures and vibrations, from starts that learned potentials proposed, and r²SCAN+rVV10, optB88-vdW and RPBE are single points on those structures. optB88-vdW is close kin to rev-vdW-DF2, so their agreement shows little, and RPBE has no dispersion, so it binds large fragments too weakly. A star marks what is adsorbed. Each fragment is alone in its cell on a clean face, where a film that grows is crowded and rough. Energies are electronic, with no zero-point energy unless they say so. Against 9 binding energies of H, O and small molecules on Ru, Rh and Ir, derived from measurements, the mean absolute error was 0.33 eV (29% of the mean size) in rev-vdW-DF2, 0.49 (43%) in r²SCAN+rVV10, 0.33 (29%) in optB88-vdW and 0.29 (25%) in RPBE. In rev-vdW-DF2, all of them were too strong. RPBE's error is mostly that of NH₃ and two alkanes, which it binds too weakly or not at all. In rev-vdW-DF2, 7 differences between them of over 0.2 eV (0.61 on average) were 25% off, and 100% had the right sign. So rev-vdW-DF2 missed our pass mark (0.2 eV and 25%, with differences under 50% off and 85% right in sign). Trends between faces are barely tested. No measured case had a halogen, a precursor or a large ligand, or was on Mo or a compound. In all 26 whole reactions that were checked against tabulated enthalpies (of metal halides, carbonyls and RuO₄), all four methods put the way from the gaseous precursor to the film too far uphill, by a mean 1.6 to 1.9 eV a molecule (47% to 57% of the mean size). Their spread doesn't show this error, and how it's shared among the steps is unknown."], "members": [{"member": "Cu(111)", "rev-vdW-DF2": -0.06, "r²SCAN+rVV10": -0.04, "optB88-vdW": -0.01, "RPBE": -0.53}, {"member": "θ-CuAl₂(101)", "rev-vdW-DF2": 0.5, "r²SCAN+rVV10": 0.61, "optB88-vdW": 0.46, "RPBE": 0.53}], "agreement": {"margin": 0.05, "all methods but RPBE": {"on_each_member's_sign": {"agree": 1, "disagree": 0, "too_close_to_tell": 1}, "on_each_pair's_order": {"agree": 1, "disagree": 0}}, "all methods": {"on_each_member's_sign": {"agree": 1, "disagree": 0, "too_close_to_tell": 1}, "on_each_pair's_order": {"agree": 1, "disagree": 0}}, "r²SCAN+rVV10 against rev-vdW-DF2": {"on_each_member's_sign": {"agree": 1, "disagree": 0, "too_close_to_tell": 1}, "on_each_pair's_order": {"agree": 1, "disagree": 0}, "mean_difference": 0.065, "mean_absolute_difference_as_percent_of_the_mean_size": 23.2, "mean_absolute_difference_in_changes_between_members_as_percent_of_their_mean_size": 16.1}, "optB88-vdW against rev-vdW-DF2": {"on_each_member's_sign": {"agree": 1, "disagree": 0, "too_close_to_tell": 1}, "on_each_pair's_order": {"agree": 1, "disagree": 0}, "mean_difference": 0.005, "mean_absolute_difference_as_percent_of_the_mean_size": 16.1, "mean_absolute_difference_in_changes_between_members_as_percent_of_their_mean_size": 16.1}, "RPBE against rev-vdW-DF2": {"on_each_member's_sign": {"agree": 2, "disagree": 0}, "on_each_pair's_order": {"agree": 1, "disagree": 0}, "mean_difference": -0.22, "mean_absolute_difference_as_percent_of_the_mean_size": 89.3, "mean_absolute_difference_in_changes_between_members_as_percent_of_their_mean_size": 89.3}}}, {"quantity": "the barrier, as the rise from the reactants to the highest of them, the top and the products, in eV", "methods_and_checks": ["Plane-wave PAW DFT. rev-vdW-DF2 made the structures and vibrations, from starts that learned potentials proposed, and r²SCAN+rVV10, optB88-vdW and RPBE are single points on those structures. optB88-vdW is close kin to rev-vdW-DF2, so their agreement shows little, and RPBE has no dispersion, so it binds large fragments too weakly. A star marks what is adsorbed. Each fragment is alone in its cell on a clean face, where a film that grows is crowded and rough. Energies are electronic, with no zero-point energy unless they say so. Against 15 barriers of small molecules on Ru, Rh, Ir and NiAl, derived from measurements (three are those of functionals that match molecular beams, one of them RPBE), the mean absolute error was 0.41 eV (46% of the mean size) in rev-vdW-DF2, 0.50 (55%) in r²SCAN+rVV10, 0.35 (39%) in optB88-vdW and 0.16 (18%) in RPBE. On average rev-vdW-DF2 put the 7 from the gas 0.56 eV (77%) too low, the 5 splittings on the surface 0.29 eV (31%) too low and the 3 recombinations 0.28 eV (22%) too high. In rev-vdW-DF2, 29 differences between them of over 0.2 eV (0.87 on average) were 58% off, and 86% had the right sign. So rev-vdW-DF2 missed our pass mark (0.2 eV and 25%, with differences under 50% off and 85% right in sign). RPBE met it. Trends between faces are barely tested. No measured case had a halogen, a precursor or a large ligand, or was on Mo or a silicide. In all 26 whole reactions that were checked against tabulated enthalpies (of metal halides, carbonyls and RuO₄), all four methods put the way from the gaseous precursor to the film too far uphill, by a mean 1.6 to 1.9 eV a molecule (47% to 57% of the mean size). Their spread doesn't show this error, and how it's shared among the steps is unknown."], "members": [{"member": "Cu(111)", "rev-vdW-DF2": 0.79, "r²SCAN+rVV10": 0.82, "optB88-vdW": 0.83, "RPBE": 0.73}, {"member": "θ-CuAl₂(101)", "rev-vdW-DF2": 1.51, "r²SCAN+rVV10": 1.49, "optB88-vdW": 1.53, "RPBE": 1.47}], "agreement": {"margin": 0.05, "all methods but RPBE": {"on_each_member's_sign": {"agree": 2, "disagree": 0}, "on_each_pair's_order": {"agree": 1, "disagree": 0}}, "all methods": {"on_each_member's_sign": {"agree": 2, "disagree": 0}, "on_each_pair's_order": {"agree": 1, "disagree": 0}}, "r²SCAN+rVV10 against rev-vdW-DF2": {"on_each_member's_sign": {"agree": 2, "disagree": 0}, "on_each_pair's_order": {"agree": 1, "disagree": 0}, "mean_difference": 0.005, "mean_absolute_difference_as_percent_of_the_mean_size": 2.2, "mean_absolute_difference_in_changes_between_members_as_percent_of_their_mean_size": 6.9}, "optB88-vdW against rev-vdW-DF2": {"on_each_member's_sign": {"agree": 2, "disagree": 0}, "on_each_pair's_order": {"agree": 1, "disagree": 0}, "mean_difference": 0.03, "mean_absolute_difference_as_percent_of_the_mean_size": 2.6, "mean_absolute_difference_in_changes_between_members_as_percent_of_their_mean_size": 2.8}, "RPBE against rev-vdW-DF2": {"on_each_member's_sign": {"agree": 2, "disagree": 0}, "on_each_pair's_order": {"agree": 1, "disagree": 0}, "mean_difference": -0.05, "mean_absolute_difference_as_percent_of_the_mean_size": 4.3, "mean_absolute_difference_in_changes_between_members_as_percent_of_their_mean_size": 2.8}}}]}